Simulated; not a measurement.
{"formula": "BaMgCdBi2", "space_group": "P3m1", "property": "orbital make-up of the electronic states", "method": {"name": "r²SCAN+rVV10, with Löwdin's projections of the states", "program": "our DFT code", "known_error": "In our tests on 61 crystals, our DFT code and VASP agreed within 0.05 eV on a centre and 1 point on a share nine times in ten, but another choice of orbitals often changes a share by 10 to 60% of itself, and typically moves a centre by 0.1 eV, or by 0.3 for an early metal's d and 0.7 for a metal's p."}, "notes": ["Our DFT code projects the states on free atoms' orbitals, made orthogonal by Löwdin's method, and our own script averages over energy, so counts and shares are approximate.", "A shell's centre is the mean energy of the middle 80% of its filled states, over all its element's atoms, and its marks are the means around their 10% and 90% points. Its count includes its share of the bonds, so a formally empty shell has one too.", "In our tests against measurement (in arXiv:1505.05245 and arXiv:2007.11150), r²SCAN put the d states of Zn and Cd 1.6 to 3.2 eV too high.", "Energies are from the valence-band top, and states are counted down to −17 eV. A shell may have gaps between its marks, so its centre is a mean and needn't be a level. Weight in a distant band can pull a mark far out, and the centre too.", "The shares of the highest filled and the lowest empty state are means over any states that are degenerate with them. Those within 0.3 eV can differ, since a flatter band nearby can outweigh that state.", "The empty d shell of Ba is projected on for the shares, and not for the counts.", "The d shell of Ba is wide enough to take in part of the neighbours' states, so its weight in the filled states can be too high.", "These states are calculated without spin–orbit coupling, which would split Ba 5p and Bi 6p, and could mix or swap the make-up of the band edges.", "The remaining notes are on the crystal's structure and ground state.", "Without spin–orbit coupling, the gap in r²SCAN+rVV10 of a compound of Pb, Bi or Po can be far wider than the real one, as it is in PbTe and Bi₂Te₃.", "With spin–orbit coupling a gap in r²SCAN+rVV10 is usually too narrow, so it needn't be nearer the real one than the gap without."], "caution": "Some of these results are doubtful; see the notes after them.", "values": {"filled_shells": {"Ba 5p": {"electrons_per_atom": 6.0, "centre_eV": -13.95, "lower_mark_eV": -14.1, "upper_mark_eV": -13.5}, "Cd 4d": {"electrons_per_atom": 10.0, "centre_eV": -9.0, "lower_mark_eV": -9.2, "upper_mark_eV": -8.7}, "Bi 6s": {"electrons_per_atom": 1.8, "centre_eV": -10.69, "lower_mark_eV": -11.2, "upper_mark_eV": -8.3}, "Bi 6p": {"electrons_per_atom": 4.8, "centre_eV": -2.01, "lower_mark_eV": -4.0, "upper_mark_eV": -0.9}}, "shares_within_0.3_eV_of_the_valence_band_top_percent": {"Bi 6p": 90, "Ba 5d": 5, "Cd 4d": 1, "the rest": 4}, "shares_within_0.3_eV_of_the_conduction_band_bottom_percent": {"Bi 6p": 19, "Bi 6s": 14, "Ba 5d": 4, "the rest": 63}, "shares_of_the_highest_filled_state_percent": {"Bi 6p": 95, "Cd 4d": 2, "the rest": 3}, "shares_of_the_lowest_empty_state_percent": {"Bi 6s": 18, "Bi 6p": 15, "Ba 5d": 3, "the rest": 63}}, "structure": {"cell": {"a": 4.873, "c": 8.225}, "sites": [["Ba", "1a", 0, 0, 0], ["Mg", "1b", "1/3", "2/3", 0.3793], ["Cd", "1c", "2/3", "1/3", 0.6262], ["Bi", "1b", "1/3", "2/3", 0.7408], ["Bi", "1c", "2/3", "1/3", 0.2625]], "relaxed_in": "r²SCAN+rVV10", "starting_structure": "a calculated one from the Open Quantum Materials Database"}, "ground_state": {"method": "r²SCAN+rVV10", "program": "our DFT code", "energy_above_hull_meV_per_atom": 0, "magnetic_order": "none"}, "notes_on_the_results": {"notes": ["The highest energy at which Ba 5p holds most of the states is −13.81 eV, and the next band begins 2.45 eV above that.", "At the conduction-band bottom the band is so light that few k-points lie near it, so the shares within 0.3 eV of it may be off by 10 points.", "The rest of the states lies in shells that aren't named, such as most elements' outer s, or in no orbital, as between the atoms. At the conduction-band bottom it is so large that the named shells are a poor description. Most metals' empty p shells aren't projected on, so their neighbours' counts and shares take in part of that weight."]}, "run_times": {"this_property": ["Our DFT code, r²SCAN+rVV10 single point with density of states, 2 runs (5 atoms, 196 k-points, 1,183-point k-mesh for the density of states): 8 to 15 s each on 16 vCPUs (AMD EPYC).", "Of these, the runs added for the analysis of the shells (methods run: r²SCAN+rVV10) used 2.1 vCPU-minutes.", "Of these, the runs added for the analysis of the band edges (methods run: r²SCAN+rVV10) used 4.0 vCPU-minutes.", "A calculation may also rest on runs that weren't added for it."]}}